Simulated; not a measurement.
{"formula": "BaAg2O3", "space_group": "Pmmn", "property": "optical response and colour of a metal", "method": {"name": "r²SCAN", "program": "dft", "known_error": "In our tests on 21 metals, its reflectance near 633 nm missed the measured one by 4 percentage points in the median, but by 19 to 28 in copper, TiN and AuAl₂, and in an earlier test by 38 in VN."}, "notes": ["The spectrum is that of independent particles, without local fields or spin–orbit coupling. The free electrons' damping isn't calculated, but taken as 0.1 eV. The transitions between bands are smeared by 0.1 eV, and their lifetimes, which would smooth peaks and dips, are left out.", "A reflectance is a flat surface's at normal incidence, and the colour is that of its mirror reflection in daylight. They and ε are means over polarisations. The film is free-standing and has that mean ε, and the sunlight is AM1.5G. The sphere is far smaller than the wavelength, and a value for a range is a mean over photon energy. The dip is the lowest clear local minimum from 390 to 750 nm, and its place is only rough.", "The lowest plasmon is taken as the first energy at which ε₁ rises through zero with an ε₂ under 2, or under 5 if that zero is sharp. The strongest peak of energy loss can lie far higher."], "caution": "Some of these results are doubtful; see the notes after them.", "structure": {"origin_choice": 2, "cell": {"a": 4.383, "b": 12.164, "c": 3.841}, "sites": [["Ag", "4e", 0.25, 0.5846, 0.0676], ["Ba", "2a", 0.25, 0.25, 0.4161], ["O", "2b", 0.25, 0.75, 0.2016], ["O", "4e", 0.25, 0.0831, 0.9424]], "relaxed_in": "r²SCAN", "starting_structure": "a calculated one from the Alexandria database"}, "values": {"unscreened_plasma_energy_of_free_electrons_eV": 3.72, "least_unscreened_plasma_energy_over_polarisations_eV": 0.29, "polarisation_of_plasmon_and_onset": "along a", "lowest_plasmon_eV": 2.92, "interband_onset_eV": 2.99, "width_of_clear_window_above_plasmon_eV": 0.07, "reflectance_percent": {"450 nm": 34, "550 nm": 43, "633 nm": 42, "650 nm": 42}, "permittivity_at_633_nm": {"ε1": 1.9, "ε2": 1.4}, "dip_in_reflectance": {"wavelength_nm": 410, "reflectance_percent": 16}, "interband_ε2": {"0.5 eV": 7.6, "0.75 eV": 5.9, "1 eV": 0.59, "1.25 eV": 0.14, "1.5 eV": 1.5, "2 eV": 1.3, "3 eV": 1.9, "5 eV": 2.9}, "colour_CIELAB": {"L*": 71, "a*": -3, "b*": 11, "C*": 12}, "sunlight_absorbed_by_an_opaque_piece_percent": 58, "daylight_through_a_10_nm_film_percent": 73, "width_of_hyperbolic_range_eV": 2.41, "absorption_of_a_small_sphere_in_water_um2_per_um3": {"400 to 700 nm": 31, "700 to 1350 nm": 3.0}, "mean_interband_ε2_from_800_to_2500_nm": 3.1}, "ground_state": {"method": "r²SCAN", "program": "dft", "energy_above_hull_meV_per_atom": 74, "magnetic_order": "none"}, "notes_on_the_results": {"notes": ["The free electrons' plasma energy is 3.72 eV (6.4 along a, 0.8 along b and 0.3 along c). The plasmon is given for light polarised along a, where the crystal conducts best. With the transitions between bands, the lowest plasmon lies at 2.92 eV, where that polarisation's ε₁ rises through zero and ε₂, with the free electrons' part, is 0.93. By axis, the lowest plasmons are: 2.92 eV along a, 1.04 eV (a zero at 0.14 eV is too damped) along b and none under 8 eV along c.", "Up to 8 eV, the mean ε₂ of the transitions between bands has 5 peaks, of which the lowest in energy and the most prominent are 9.5 at 0.6 eV, 5.5 at 2.6 eV, 3.0 at 4.9 eV and 3.5 at 5.8 eV. For light polarised along a, the ε₂ of the transitions between bands first reaches 1 at 2.99 eV. It stays under 1 from the plasmon up to 2.99 eV, which is a clear window of 0.07 eV, less than the transitions are smeared by.", "At 633 nm, by axis, ε is −6.5 + 1.1i along a, 7.9 + 2.9i along b and 4.3 + 0.36i along c. Depending on the polarisation, it reflects 90% along a, 25% along b and 12% along c, a contrast of 77 points by the unrounded values.", "Between 0.5 and 5 eV, a small sphere of it in water absorbs with its most prominent peak at 2.25 eV, where its cross-section for each volume is 91 μm² per μm³ and ε is −3.5 + 0.91i for the polarisation that absorbs most. The sphere's plasmon needs ε₁ near −3.5 and a small ε₂.", "From 0.3 eV, the lowest energy that is looked at, to 2.71 eV the crystal is hyperbolic: ε₁ is negative for one polarisation and positive for another, and in both larger in size than ε₂. The loss matters least at 1.20 eV, where ε is −24 + 2.4i along a, 4.7 + 0.11i along b and 4.5 + 0.02i along c. Its upper end is set by the negative ε₁, and just beyond it ε is −1.1 + 1.1i along a.", "r²SCAN puts the filled d bands of Ag too high, so any transitions from them begin too low, in a true metal by some tenths of an eV. Its free electrons move almost only along one direction. Such a metal often opens a gap by a Peierls distortion, which needs a larger cell or less symmetry than the relaxation allows.", "The remaining notes are on the crystal's structure and ground state.", "The crystal's relaxation moved far from the starting structure.", "By the formula's charges, there are holes on its Ag or its anions, which r²SCAN may spread too far. So the real crystal may have moments or a gap, as most other salts with such holes do in our calculations."]}, "run_times": {"this_property": ["r²SCAN single point with independent-particle optics (12 atoms, 300 k-points, 150-point k-mesh for the optics, 139 bands, k·p interpolation between the k-points): 90 s on 4 vCPUs (AMD EPYC)."]}}